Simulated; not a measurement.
{"formula": "SrFeAgP", "space_group": "P4/nmm", "property": "electric field gradients and quadrupole couplings", "method": {"name": "r²SCAN", "program": "dft", "known_error": "In our tests on 74 crystals, none a known magnet or with a U, 83 quadrupole couplings lay typically 10% from the measured ones, but small ones can be far off, and in four salts with nearly degenerate d orbitals Fe's Mössbauer splittings were mostly 1.6 to 3 times too large."}, "notes": ["The gradients are for atoms at rest. Vzz is the tensor's principal value of largest size. A coupling is the size of eQVzz/h, for the isotope's tabulated quadrupole moment Q (Stone, IAEA, INDC(NDS)-0833, 2021).", "The gradients are those of the magnetic state, whose order, uneven filling of the orbitals or slight distortion can give a site a gradient or an asymmetry that the structure's symmetry forbids. Where it makes a site's atoms differ, the largest is given. An NQR line leaves out the hyperfine field of that order, which would split it.", "The remaining notes are on the crystal's structure and ground state.", "r²SCAN puts the magnetic metals Cr, Fe and Co too low in energy beside many of their compounds, so one that has been made can seem unstable, most of all where that element is among its competing phases.", "In square sheets of Fe in tetrahedra, r²SCAN gives moments that are too large, and often a gap. Real crystals with such sheets are mostly metals, with smaller moments or, as in FeSe and LiFeAs, no magnetic order.", "r²SCAN can give a metal moments that are too large, or that the real one lacks, and can choose the wrong order."], "caution": "Some of these results are doubtful; see the notes after them.", "values": {"sites": {"Sr": {"Vzz_1e21_V_per_m2": -5.26, "asymmetry": 0.01, "Vzz_axis": "along c", "isotope": "87Sr", "quadrupole_coupling_size_MHz": 38.8, "highest_NQR_line_MHz": 6.46}, "Fe": {"Vzz_1e21_V_per_m2": 0.79, "asymmetry": 0.0}, "Ag": {"Vzz_1e21_V_per_m2": 12.5, "asymmetry": 0.01}, "P": {"Vzz_1e21_V_per_m2": 0.54, "asymmetry": 0.61}}}, "structure": {"origin_choice": 2, "cell": {"a": 3.865, "c": 11.175}, "sites": [["Sr", "2c", 0.25, 0.25, 0.2515], ["Fe", "2a", 0.75, 0.25, 0], ["Ag", "2b", 0.75, 0.25, 0.5], ["P", "2c", 0.25, 0.25, 0.8863]], "relaxed_in": "r²SCAN", "starting_structure": "a calculated one from the Alexandria database"}, "ground_state": {"method": "r²SCAN", "program": "dft", "energy_above_hull_meV_per_atom": 109, "magnetic_order": "antiferromagnetic"}, "notes_on_the_results": {"notes": ["At Fe, Ag and P, a coarser mesh of k-points may change the gradient by up to a quarter, or by 0.04 × 10²¹ V/m² where it is small.", "The remaining notes are on the crystal's structure and ground state.", "In its magnetic order, a distortion strains the crystal by up to 0.9%, which is averaged out in the structure that is given."]}, "run_times": {"this_property": ["r²SCAN single point with electric field gradients, 2 runs (16 atoms, spin-polarised): 71 s (294 k-points) and 97 s (576 k-points) on 16 vCPUs (AMD EPYC)."]}}